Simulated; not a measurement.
{"series": "Lone atoms going under Mo(111)", "what_changes": "the guest", "about": "These values are gathered from the members' own records, and the series may have further members that aren't given here. A pair of members is compared in the methods that have both. The methods disagree on it if two put it in opposite orders, each by more than any stated margin, and it's otherwise too close to tell if one is within that margin. Signs are counted likewise. A percentage is null where the mean size is within the margin. Agreement between methods doesn't show that they're right.", "quantities": [{"quantity": "the shallow state's energy over that on the face, in eV", "methods_and_checks": ["Plane-wave PAW DFT in VASP 6.6.1, with its usual datasets at 450 eV. rev-vdW-DF2 made the structures, from the proposals of the learned potential PET-MAD. RPBE, BEEF-vdW and r²SCAN+rVV10 are single points on those, with all lengths scaled to each one's own lattice. The face is an ideal one, in a small cell with no other defect, and energies are electronic unless they say otherwise. The shallow zone is the first 2 to 3 Å under the face, and the deep one the next as many. The values are for one atom going under, while any others stay on the face. Our check against measurements, mostly quoted ones, had only lone atoms in pure metals, with no halogen and only two on a lattice site. It added the interstitials' zero-point energies. For the deepest H's energy against the enthalpy of solution in the bulk, in 14 cases (H), rev-vdW-DF2 was off by a mean 0.11 eV (24% of their mean size), and by 21% in the changes between them, which met our mark. The first figure is 42% in RPBE, 52% in BEEF-vdW and 23% in r²SCAN+rVV10. For the face's state against the deepest, beside the enthalpy of segregation, in 15 cases (C, S, Si and H), rev-vdW-DF2 was off by a mean 0.29 eV (23% of their mean size), and by 56% in the changes between them, which missed our mark. The first figure is 25% in RPBE, 25% in BEEF-vdW and 30% in r²SCAN+rVV10. Those on a lattice site were off by 0.70 eV (50%) and 0.75 eV (79%), against measurements that we had marked beforehand as weak. For the barriers against measured ones, most of which are of diffusion in the bulk and were set beside the inner hop's, in 15 cases (C, H, N and O), rev-vdW-DF2 was off by a mean 0.24 eV (18% of their mean size), and by 34% in the changes between them, which missed our mark. The first figure is 17% in RPBE, 19% in BEEF-vdW and 19% in r²SCAN+rVV10."], "members": [{"member": "H", "note": "The top before the shallow state may be a magnet, as its test with spin gave no usable energy.", "rev-vdW-DF2": 1.09, "RPBE": 1.1, "BEEF-vdW": 1.15, "r²SCAN+rVV10": 1.15}, {"member": "B", "note": "The shallow state has one of the film's atoms 1.2 Å off its site, so its energy includes that rearrangement. The top before the shallow state has a whole plane of the film shifted sideways by 0.3 Å, so its energy may depend on the slab's size.", "rev-vdW-DF2": 0.83, "RPBE": 0.81, "BEEF-vdW": 0.85, "r²SCAN+rVV10": 1.05}, {"member": "C", "rev-vdW-DF2": 0.8, "RPBE": 0.88, "BEEF-vdW": 0.92, "r²SCAN+rVV10": 0.96}, {"member": "N", "rev-vdW-DF2": 1.63, "RPBE": 1.77, "BEEF-vdW": 1.8, "r²SCAN+rVV10": 1.76}, {"member": "F", "rev-vdW-DF2": 4.93, "RPBE": 5.14, "BEEF-vdW": 5.12, "r²SCAN+rVV10": 5.08}], "agreement": {"margin": 0.05, "all methods": {"on_each_member's_sign": {"agree": 5, "disagree": 0}, "on_each_pair's_order": {"agree": 9, "disagree": 1}}, "RPBE against rev-vdW-DF2": {"on_each_member's_sign": {"agree": 5, "disagree": 0}, "on_each_pair's_order": {"agree": 9, "disagree": 0, "too_close_to_tell": 1}, "mean_difference": 0.084, "mean_absolute_difference_as_percent_of_the_mean_size": 5.0, "mean_absolute_difference_in_changes_between_members_as_percent_of_their_mean_size": 6.5}, "BEEF-vdW against rev-vdW-DF2": {"on_each_member's_sign": {"agree": 5, "disagree": 0}, "on_each_pair's_order": {"agree": 9, "disagree": 0, "too_close_to_tell": 1}, "mean_difference": 0.112, "mean_absolute_difference_as_percent_of_the_mean_size": 6.0, "mean_absolute_difference_in_changes_between_members_as_percent_of_their_mean_size": 5.0}, "r²SCAN+rVV10 against rev-vdW-DF2": {"on_each_member's_sign": {"agree": 5, "disagree": 0}, "on_each_pair's_order": {"agree": 9, "disagree": 0, "too_close_to_tell": 1}, "mean_difference": 0.144, "mean_absolute_difference_as_percent_of_the_mean_size": 7.8, "mean_absolute_difference_in_changes_between_members_as_percent_of_their_mean_size": 3.9}}}, {"quantity": "the deep state's energy over that on the face, in eV", "methods_and_checks": ["Plane-wave PAW DFT in VASP 6.6.1, with its usual datasets at 450 eV. rev-vdW-DF2 made the structures, from the proposals of the learned potential PET-MAD. RPBE, BEEF-vdW and r²SCAN+rVV10 are single points on those, with all lengths scaled to each one's own lattice. The face is an ideal one, in a small cell with no other defect, and energies are electronic unless they say otherwise. The shallow zone is the first 2 to 3 Å under the face, and the deep one the next as many. The values are for one atom going under, while any others stay on the face. Our check against measurements, mostly quoted ones, had only lone atoms in pure metals, with no halogen and only two on a lattice site. It added the interstitials' zero-point energies. For the deepest H's energy against the enthalpy of solution in the bulk, in 14 cases (H), rev-vdW-DF2 was off by a mean 0.11 eV (24% of their mean size), and by 21% in the changes between them, which met our mark. The first figure is 42% in RPBE, 52% in BEEF-vdW and 23% in r²SCAN+rVV10. For the face's state against the deepest, beside the enthalpy of segregation, in 15 cases (C, S, Si and H), rev-vdW-DF2 was off by a mean 0.29 eV (23% of their mean size), and by 56% in the changes between them, which missed our mark. The first figure is 25% in RPBE, 25% in BEEF-vdW and 30% in r²SCAN+rVV10. Those on a lattice site were off by 0.70 eV (50%) and 0.75 eV (79%), against measurements that we had marked beforehand as weak. For the barriers against measured ones, most of which are of diffusion in the bulk and were set beside the inner hop's, in 15 cases (C, H, N and O), rev-vdW-DF2 was off by a mean 0.24 eV (18% of their mean size), and by 34% in the changes between them, which missed our mark. The first figure is 17% in RPBE, 19% in BEEF-vdW and 19% in r²SCAN+rVV10."], "members": [{"member": "H", "note": "The top before the shallow state may be a magnet, as its test with spin gave no usable energy.", "rev-vdW-DF2": 1.08, "RPBE": 1.07, "BEEF-vdW": 1.11, "r²SCAN+rVV10": 1.12}, {"member": "B", "note": "The shallow state has one of the film's atoms 1.2 Å off its site, so its energy includes that rearrangement. The top before the shallow state has a whole plane of the film shifted sideways by 0.3 Å, so its energy may depend on the slab's size.", "rev-vdW-DF2": 1.47, "RPBE": 1.35, "BEEF-vdW": 1.37, "r²SCAN+rVV10": 1.67}, {"member": "C", "rev-vdW-DF2": 0.91, "RPBE": 0.94, "BEEF-vdW": 0.95, "r²SCAN+rVV10": 1.0}, {"member": "N", "rev-vdW-DF2": 1.6, "RPBE": 1.7, "BEEF-vdW": 1.69, "r²SCAN+rVV10": 1.66}, {"member": "F", "rev-vdW-DF2": 5.32, "RPBE": 5.52, "BEEF-vdW": 5.47, "r²SCAN+rVV10": 5.45}, {"member": "P", "note": "The deep state may be a magnet, as its test with spin gave no usable energy. The deep state isn't the lowest that was found. A structure with one of the film's atoms moved by over 1.5 Å lies 1.40 eV lower, in rev-vdW-DF2 on the structures' mesh, and such structures weren't sought for themselves. The top before the deep state may be a magnet, as its test with spin gave no usable energy.", "rev-vdW-DF2": 5.66, "RPBE": 5.42, "BEEF-vdW": 5.48, "r²SCAN+rVV10": 5.98}, {"member": "S", "note": "The deep state isn't the lowest that was found. A structure with one of the film's atoms moved by over 1.5 Å lies 1.72 eV lower, in rev-vdW-DF2 on the structures' mesh, and such structures weren't sought for themselves.", "rev-vdW-DF2": 5.99, "RPBE": 5.88, "BEEF-vdW": 5.96, "r²SCAN+rVV10": 6.3}, {"member": "Cl", "rev-vdW-DF2": 8.13, "RPBE": 8.21, "BEEF-vdW": 8.34, "r²SCAN+rVV10": 8.64}], "agreement": {"margin": 0.05, "all methods": {"on_each_member's_sign": {"agree": 8, "disagree": 0}, "on_each_pair's_order": {"agree": 26, "disagree": 1, "too_close_to_tell": 1}}, "RPBE against rev-vdW-DF2": {"on_each_member's_sign": {"agree": 8, "disagree": 0}, "on_each_pair's_order": {"agree": 27, "disagree": 1}, "mean_difference": -0.00875, "mean_absolute_difference_as_percent_of_the_mean_size": 3.0, "mean_absolute_difference_in_changes_between_members_as_percent_of_their_mean_size": 5.2}, "BEEF-vdW against rev-vdW-DF2": {"on_each_member's_sign": {"agree": 8, "disagree": 0}, "on_each_pair's_order": {"agree": 27, "disagree": 0, "too_close_to_tell": 1}, "mean_difference": 0.0262, "mean_absolute_difference_as_percent_of_the_mean_size": 2.8, "mean_absolute_difference_in_changes_between_members_as_percent_of_their_mean_size": 4.8}, "r²SCAN+rVV10 against rev-vdW-DF2": {"on_each_member's_sign": {"agree": 8, "disagree": 0}, "on_each_pair's_order": {"agree": 27, "disagree": 0, "too_close_to_tell": 1}, "mean_difference": 0.207, "mean_absolute_difference_as_percent_of_the_mean_size": 5.5, "mean_absolute_difference_in_changes_between_members_as_percent_of_their_mean_size": 5.8}}}, {"quantity": "the barrier from the face to the shallow state, in eV", "methods_and_checks": ["Plane-wave PAW DFT in VASP 6.6.1, with its usual datasets at 450 eV. rev-vdW-DF2 made the structures, from the proposals of the learned potential PET-MAD. RPBE, BEEF-vdW and r²SCAN+rVV10 are single points on those, with all lengths scaled to each one's own lattice. The face is an ideal one, in a small cell with no other defect, and energies are electronic unless they say otherwise. The shallow zone is the first 2 to 3 Å under the face, and the deep one the next as many. The values are for one atom going under, while any others stay on the face. Our check against measurements, mostly quoted ones, had only lone atoms in pure metals, with no halogen and only two on a lattice site. It added the interstitials' zero-point energies. For the deepest H's energy against the enthalpy of solution in the bulk, in 14 cases (H), rev-vdW-DF2 was off by a mean 0.11 eV (24% of their mean size), and by 21% in the changes between them, which met our mark. The first figure is 42% in RPBE, 52% in BEEF-vdW and 23% in r²SCAN+rVV10. For the face's state against the deepest, beside the enthalpy of segregation, in 15 cases (C, S, Si and H), rev-vdW-DF2 was off by a mean 0.29 eV (23% of their mean size), and by 56% in the changes between them, which missed our mark. The first figure is 25% in RPBE, 25% in BEEF-vdW and 30% in r²SCAN+rVV10. Those on a lattice site were off by 0.70 eV (50%) and 0.75 eV (79%), against measurements that we had marked beforehand as weak. For the barriers against measured ones, most of which are of diffusion in the bulk and were set beside the inner hop's, in 15 cases (C, H, N and O), rev-vdW-DF2 was off by a mean 0.24 eV (18% of their mean size), and by 34% in the changes between them, which missed our mark. The first figure is 17% in RPBE, 19% in BEEF-vdW and 19% in r²SCAN+rVV10."], "members": [{"member": "H", "note": "The top before the shallow state may be a magnet, as its test with spin gave no usable energy.", "rev-vdW-DF2": 1.47, "RPBE": 1.47, "BEEF-vdW": 1.51, "r²SCAN+rVV10": 1.54}, {"member": "B", "note": "The shallow state has one of the film's atoms 1.2 Å off its site, so its energy includes that rearrangement. The top before the shallow state has a whole plane of the film shifted sideways by 0.3 Å, so its energy may depend on the slab's size.", "rev-vdW-DF2": 2.33, "RPBE": 2.25, "BEEF-vdW": 2.28, "r²SCAN+rVV10": 2.63}, {"member": "C", "rev-vdW-DF2": 2.29, "RPBE": 2.35, "BEEF-vdW": 2.36, "r²SCAN+rVV10": 2.49}, {"member": "N", "rev-vdW-DF2": 2.99, "RPBE": 3.09, "BEEF-vdW": 3.05, "r²SCAN+rVV10": 3.19}, {"member": "F", "rev-vdW-DF2": 5.75, "RPBE": 5.8, "BEEF-vdW": 5.82, "r²SCAN+rVV10": 6.02}], "agreement": {"margin": 0.05, "all methods": {"on_each_member's_sign": {"agree": 5, "disagree": 0}, "on_each_pair's_order": {"agree": 9, "disagree": 1}}, "RPBE against rev-vdW-DF2": {"on_each_member's_sign": {"agree": 5, "disagree": 0}, "on_each_pair's_order": {"agree": 9, "disagree": 0, "too_close_to_tell": 1}, "mean_difference": 0.026, "mean_absolute_difference_as_percent_of_the_mean_size": 2.0, "mean_absolute_difference_in_changes_between_members_as_percent_of_their_mean_size": 4.5}, "BEEF-vdW against rev-vdW-DF2": {"on_each_member's_sign": {"agree": 5, "disagree": 0}, "on_each_pair's_order": {"agree": 9, "disagree": 0, "too_close_to_tell": 1}, "mean_difference": 0.038, "mean_absolute_difference_as_percent_of_the_mean_size": 2.0, "mean_absolute_difference_in_changes_between_members_as_percent_of_their_mean_size": 2.9}, "r²SCAN+rVV10 against rev-vdW-DF2": {"on_each_member's_sign": {"agree": 5, "disagree": 0}, "on_each_pair's_order": {"agree": 9, "disagree": 0, "too_close_to_tell": 1}, "mean_difference": 0.208, "mean_absolute_difference_as_percent_of_the_mean_size": 7.0, "mean_absolute_difference_in_changes_between_members_as_percent_of_their_mean_size": 5.7}}}, {"quantity": "the barrier from the shallow state to the deep state, in eV", "methods_and_checks": ["Plane-wave PAW DFT in VASP 6.6.1, with its usual datasets at 450 eV. rev-vdW-DF2 made the structures, from the proposals of the learned potential PET-MAD. RPBE, BEEF-vdW and r²SCAN+rVV10 are single points on those, with all lengths scaled to each one's own lattice. The face is an ideal one, in a small cell with no other defect, and energies are electronic unless they say otherwise. The shallow zone is the first 2 to 3 Å under the face, and the deep one the next as many. The values are for one atom going under, while any others stay on the face. Our check against measurements, mostly quoted ones, had only lone atoms in pure metals, with no halogen and only two on a lattice site. It added the interstitials' zero-point energies. For the deepest H's energy against the enthalpy of solution in the bulk, in 14 cases (H), rev-vdW-DF2 was off by a mean 0.11 eV (24% of their mean size), and by 21% in the changes between them, which met our mark. The first figure is 42% in RPBE, 52% in BEEF-vdW and 23% in r²SCAN+rVV10. For the face's state against the deepest, beside the enthalpy of segregation, in 15 cases (C, S, Si and H), rev-vdW-DF2 was off by a mean 0.29 eV (23% of their mean size), and by 56% in the changes between them, which missed our mark. The first figure is 25% in RPBE, 25% in BEEF-vdW and 30% in r²SCAN+rVV10. Those on a lattice site were off by 0.70 eV (50%) and 0.75 eV (79%), against measurements that we had marked beforehand as weak. For the barriers against measured ones, most of which are of diffusion in the bulk and were set beside the inner hop's, in 15 cases (C, H, N and O), rev-vdW-DF2 was off by a mean 0.24 eV (18% of their mean size), and by 34% in the changes between them, which missed our mark. The first figure is 17% in RPBE, 19% in BEEF-vdW and 19% in r²SCAN+rVV10."], "members": [{"member": "H", "note": "The top before the shallow state may be a magnet, as its test with spin gave no usable energy.", "rev-vdW-DF2": 0.24, "RPBE": 0.22, "BEEF-vdW": 0.21, "r²SCAN+rVV10": 0.24}, {"member": "B", "note": "The shallow state has one of the film's atoms 1.2 Å off its site, so its energy includes that rearrangement. The top before the shallow state has a whole plane of the film shifted sideways by 0.3 Å, so its energy may depend on the slab's size.", "rev-vdW-DF2": 2.14, "RPBE": 2.03, "BEEF-vdW": 2.02, "r²SCAN+rVV10": 2.24}, {"member": "C", "rev-vdW-DF2": 1.75, "RPBE": 1.66, "BEEF-vdW": 1.62, "r²SCAN+rVV10": 1.77}, {"member": "N", "rev-vdW-DF2": 1.14, "RPBE": 1.03, "BEEF-vdW": 1.0, "r²SCAN+rVV10": 1.17}, {"member": "F", "rev-vdW-DF2": 0.75, "RPBE": 0.71, "BEEF-vdW": 0.68, "r²SCAN+rVV10": 0.74}], "agreement": {"margin": 0.05, "all methods": {"on_each_member's_sign": {"agree": 5, "disagree": 0}, "on_each_pair's_order": {"agree": 10, "disagree": 0}}, "RPBE against rev-vdW-DF2": {"on_each_member's_sign": {"agree": 5, "disagree": 0}, "on_each_pair's_order": {"agree": 10, "disagree": 0}, "mean_difference": -0.074, "mean_absolute_difference_as_percent_of_the_mean_size": 6.1, "mean_absolute_difference_in_changes_between_members_as_percent_of_their_mean_size": 5.2}, "BEEF-vdW against rev-vdW-DF2": {"on_each_member's_sign": {"agree": 5, "disagree": 0}, "on_each_pair's_order": {"agree": 10, "disagree": 0}, "mean_difference": -0.098, "mean_absolute_difference_as_percent_of_the_mean_size": 8.1, "mean_absolute_difference_in_changes_between_members_as_percent_of_their_mean_size": 5.8}, "r²SCAN+rVV10 against rev-vdW-DF2": {"on_each_member's_sign": {"agree": 5, "disagree": 0}, "on_each_pair's_order": {"agree": 10, "disagree": 0}, "mean_difference": 0.028, "mean_absolute_difference_as_percent_of_the_mean_size": 2.7, "mean_absolute_difference_in_changes_between_members_as_percent_of_their_mean_size": 5.2}}}, {"quantity": "the barrier from the face to the deep state, in eV", "methods_and_checks": ["Plane-wave PAW DFT in VASP 6.6.1, with its usual datasets at 450 eV. rev-vdW-DF2 made the structures, from the proposals of the learned potential PET-MAD. RPBE, BEEF-vdW and r²SCAN+rVV10 are single points on those, with all lengths scaled to each one's own lattice. The face is an ideal one, in a small cell with no other defect, and energies are electronic unless they say otherwise. The shallow zone is the first 2 to 3 Å under the face, and the deep one the next as many. The values are for one atom going under, while any others stay on the face. Our check against measurements, mostly quoted ones, had only lone atoms in pure metals, with no halogen and only two on a lattice site. It added the interstitials' zero-point energies. For the deepest H's energy against the enthalpy of solution in the bulk, in 14 cases (H), rev-vdW-DF2 was off by a mean 0.11 eV (24% of their mean size), and by 21% in the changes between them, which met our mark. The first figure is 42% in RPBE, 52% in BEEF-vdW and 23% in r²SCAN+rVV10. For the face's state against the deepest, beside the enthalpy of segregation, in 15 cases (C, S, Si and H), rev-vdW-DF2 was off by a mean 0.29 eV (23% of their mean size), and by 56% in the changes between them, which missed our mark. The first figure is 25% in RPBE, 25% in BEEF-vdW and 30% in r²SCAN+rVV10. Those on a lattice site were off by 0.70 eV (50%) and 0.75 eV (79%), against measurements that we had marked beforehand as weak. For the barriers against measured ones, most of which are of diffusion in the bulk and were set beside the inner hop's, in 15 cases (C, H, N and O), rev-vdW-DF2 was off by a mean 0.24 eV (18% of their mean size), and by 34% in the changes between them, which missed our mark. The first figure is 17% in RPBE, 19% in BEEF-vdW and 19% in r²SCAN+rVV10."], "members": [{"member": "P", "note": "The deep state may be a magnet, as its test with spin gave no usable energy. The deep state isn't the lowest that was found. A structure with one of the film's atoms moved by over 1.5 Å lies 1.40 eV lower, in rev-vdW-DF2 on the structures' mesh, and such structures weren't sought for themselves. The top before the deep state may be a magnet, as its test with spin gave no usable energy.", "rev-vdW-DF2": 5.77, "RPBE": 5.57, "BEEF-vdW": 5.62, "r²SCAN+rVV10": 6.17}, {"member": "S", "note": "The deep state isn't the lowest that was found. A structure with one of the film's atoms moved by over 1.5 Å lies 1.72 eV lower, in rev-vdW-DF2 on the structures' mesh, and such structures weren't sought for themselves.", "rev-vdW-DF2": 6.61, "RPBE": 6.49, "BEEF-vdW": 6.56, "r²SCAN+rVV10": 6.99}, {"member": "Cl", "rev-vdW-DF2": 8.52, "RPBE": 8.59, "BEEF-vdW": 8.69, "r²SCAN+rVV10": 9.04}], "agreement": {"margin": 0.05, "all methods": {"on_each_member's_sign": {"agree": 3, "disagree": 0}, "on_each_pair's_order": {"agree": 3, "disagree": 0}}, "RPBE against rev-vdW-DF2": {"on_each_member's_sign": {"agree": 3, "disagree": 0}, "on_each_pair's_order": {"agree": 3, "disagree": 0}, "mean_difference": -0.0833, "mean_absolute_difference_as_percent_of_the_mean_size": 1.9, "mean_absolute_difference_in_changes_between_members_as_percent_of_their_mean_size": 9.8}, "BEEF-vdW against rev-vdW-DF2": {"on_each_member's_sign": {"agree": 3, "disagree": 0}, "on_each_pair's_order": {"agree": 3, "disagree": 0}, "mean_difference": -0.01, "mean_absolute_difference_as_percent_of_the_mean_size": 1.8, "mean_absolute_difference_in_changes_between_members_as_percent_of_their_mean_size": 11.6}, "r²SCAN+rVV10 against rev-vdW-DF2": {"on_each_member's_sign": {"agree": 3, "disagree": 0}, "on_each_pair's_order": {"agree": 3, "disagree": 0}, "mean_difference": 0.433, "mean_absolute_difference_as_percent_of_the_mean_size": 6.2, "mean_absolute_difference_in_changes_between_members_as_percent_of_their_mean_size": 5.1}}}]}